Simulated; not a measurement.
{"formula": "MgAl2O4", "space_group": "Fd-3m", "property": "surface energy and band edges", "of": {"face": "(3 1 1)", "terminations": ["2 O (out of 3 O), with O at 0.23 Å beneath it as cut", "O (out of 3 O), with Al at 0.51 Å, 3 O at 1.04 Å and O at 1.29 Å beneath it as cut"]}, "method": {"name": "r²SCAN on a slab", "program": "dft"}, "notes": ["The cut shares one plane's atoms unevenly between the two sides, and a face that ends in a whole plane can have very different values.", "The cut breaks 14.8 Al–O (1.92 Å) and 5.5 Mg–O (1.94 Å) bonds per nm², for the two new faces together.", "The slab's two sides differ, so its energy and stress are their means, and any pair of numbers is in the order of the terminations.", "The slab is bare and stoichiometric. A learned potential (PET-OMat) chose its cut.", "The remaining notes are on the crystal's structure and ground state.", "The gap in r²SCAN is typically 20 to 30% too narrow, by our tests."], "caution": "Some of these results are doubtful; see the notes after them.", "structure": {"origin_choice": 2, "cell": {"a": 8.084}, "sites": [["Mg", "8a", 0.125, 0.125, 0.125], ["Al", "16d", 0.5, 0.5, 0.5], ["O", "32e", 0.2636, 0.2636, 0.2636]], "relaxed_in": "r²SCAN", "starting_structure": "a measured one from the Crystallography Open Database", "slab": {"atoms": 112, "thickness_A": 19.5, "surface_cell": {"a": 5.72, "b": 9.9, "gamma": 106.8}}}, "values": {"mean_surface_energy_J_per_m2": null, "ionisation_energy_eV": null, "electron_affinity_eV": null}, "ground_state": {"method": "r²SCAN", "program": "dft", "energy_above_hull_meV_per_atom": 0, "magnetic_order": "none"}, "notes_on_the_results": {"notes": ["As cut, the slab has an electric field inside, from a polar cut or from charge that passes between its sides, and it wasn't relaxed. Another termination of this face needn't have one. Such a field tilts a slab's levels, and makes its energy depend on its thickness. So its figures are unreliable, and none is given as a value."], "on_the_method": {"known_error": "None applies, since it gives no value."}}, "run_times": {"this_property": ["The learned potential PET-OMat, first guess at the structure, which DFT may not use (14 atoms): 8 s on 4 vCPUs (AMD EPYC).", "The learned potential PET-OMat, screening and relaxations of candidate slabs, 4 runs (at most 128 atoms): from 1.8 min (1 face) to 8.8 min (7 faces) on 16 vCPUs (AMD EPYC), summing to 17 min.", "r²SCAN single point, 13 runs: from 31 s (84 atoms, 6 k-points, cell with vacuum) to 35 min (126 atoms, 42 k-points, cell with vacuum) on 16 vCPUs, summing to 81 min.", "r²SCAN single point, 6 runs: from 10 s (14 atoms, 120 k-points) to 1.8 min (14 atoms, 1,512 k-points) on 4 vCPUs, summing to 4.2 min.", "r²SCAN relaxation in a fixed cell, 4 runs (cell with vacuum): from 2.4 min (84 atoms, 6 k-points, 4 steps) to 9.1 min (168 atoms, 4 k-points, 8 steps) on 16 vCPUs, summing to 29 min.", "r²SCAN single point with band energies, 2 runs (cell with vacuum): 8.3 min (168 atoms, 6 k-points, bands at 14 k-points) and 11 min (140 atoms, 8 k-points, bands at 18 k-points) on 16 vCPUs (AMD EPYC).", "r²SCAN single point with band energies (14 atoms, 4×4×4 k-mesh, bands at 1 k-point): 2 s on 4 vCPUs (Intel Xeon).", "HSE06 single point with band energies (14 atoms, 4×4×4 k-mesh, bands at 1 k-point): 10 s on 16 vCPUs (Intel Xeon).", "HSE06 single point, 2 runs (cell with vacuum): 24 min (84 atoms, 6 k-points) and 95 min (112 atoms, 4 k-points) on 16 vCPUs.", "Together these used 71 vCPU-hours.", "These runs were for 4 cuts of its faces together."]}}